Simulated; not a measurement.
{"formula": "C4H6ClCuN10", "space_group": "P2/c", "property": "surface energy and band edges", "of": {"face": "(0 0 1)", "terminations": ["CuCl, with H at 0.42 Å beneath it as cut", "H, with N at 0.29 Å beneath it as cut"]}, "method": {"name": "r²SCAN+rVV10 on a slab", "program": "dft"}, "notes": ["The cut breaks 3.8 Cu–N (1.94 to 2.51 Å) bonds per nm², for the two new faces together.", "The slab's two sides differ, so its energy and stress are their means, and any pair of numbers is in the order of the terminations.", "The slab is bare and stoichiometric. A learned potential (PET-OMat) chose its cut and starting positions, from which r²SCAN+rVV10 relaxed it, with its middle held.", "The remaining notes are on the crystal's structure and ground state.", "r²SCAN+rVV10 puts Cu's and Ag's filled d levels too high, so such a compound's gap is typically 0.6 to 1.1 eV too narrow, and can close."], "caution": "Some of these results are doubtful; see the notes after them.", "structure": {"cell": {"a": 8.542, "b": 6.125, "c": 9.855, "beta": 107.14}, "sites": [["Cu", "2e", 0, 0.2097, 0.25], ["C", "4g", 0.1748, 0.0786, 0.9652], ["C", "4g", 0.3228, 0.4006, 0.0996], ["N", "4g", 0.0538, 0.0735, 0.0281], ["N", "4g", 0.189, 0.0409, 0.3561], ["N", "4g", 0.2987, 0.2221, 0.9991], ["N", "4g", 0.3225, 0.0341, 0.825], ["N", "4g", 0.3883, 0.1927, 0.9106], ["H", "4g", 0.2132, 0.4974, 0.5712], ["H", "4g", 0.3411, 0.3338, 0.2055], ["H", "4g", 0.4288, 0.494, 0.094], ["Cl", "2e", 0, 0.5667, 0.25]], "relaxed_in": "r²SCAN+rVV10", "starting_structure": "a measured one from the Crystallography Open Database", "slab": {"atoms": 132, "thickness_A": 28.3, "surface_cell": {"a": 6.12, "b": 8.54, "gamma": 90.0}}}, "values": {"mean_surface_energy_J_per_m2": null, "ionisation_energy_eV": null, "electron_affinity_eV": null}, "ground_state": {"method": "r²SCAN+rVV10", "program": "dft", "energy_above_hull_meV_per_atom": 385, "magnetic_order": "none"}, "notes_on_the_results": {"notes": ["More than 3.5 Å below the face, neighbouring atoms move 0.5 Å against each other as the slab relaxes, so it may no longer be a piece of this crystal. So its figures are unreliable, and none is given as a value."], "on_the_method": {"known_error": "None applies, since it gives no value."}}, "run_times": {"this_property": ["The learned potential PET-OMat, first guess at the structure, which DFT may not use (44 atoms): 18 s on 4 vCPUs (AMD EPYC).", "The learned potential PET-OMat, screening and relaxations of candidate slabs, 4 runs: from 4.7 min (at most 128 atoms, 1 face) to 16 min (at most 200 atoms, 8 faces) on 16 vCPUs, summing to 35 min.", "r²SCAN+rVV10 relaxation in a fixed cell, 6 runs (cell with vacuum): from 43 s (88 atoms, 9 k-points, 8 steps) to 5.5 min (132 atoms, 12 k-points, 13 steps) on 16 vCPUs (AMD EPYC), summing to 14 min.", "r²SCAN+rVV10 single point, 12 runs: from 10 s (88 atoms, 6 k-points, cell with vacuum) to 83 s (132 atoms, 20 k-points, cell with vacuum) on 16 vCPUs (AMD EPYC), summing to 6.6 min.", "r²SCAN+rVV10 single point with band energies, 5 runs: from 7 s (44 atoms, 50 k-points, bands at 1 k-point) to 2.6 min (132 atoms, 20 k-points, bands at 20 k-points, cell with vacuum) on 16 vCPUs (AMD EPYC), summing to 4.8 min.", "HSE06 single point with band energies (44 atoms, 36 k-points, bands at 1 k-point): 27 s on 32 vCPUs (AMD EPYC).", "HSE06 single point, 2 runs (88 atoms, cell with vacuum): 83 s (4 k-points) and 1.8 min (6 k-points) on 16 vCPUs (AMD EPYC).", "Together these used 17 vCPU-hours.", "These runs were for 3 cuts of its faces together."]}}